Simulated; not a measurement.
{"material": "amorphous SiO₂/largely crystalline HfO₂ with an oxide layer of 75% Ta and 25% Sn", "family": "dipole layers between amorphous silica and largely crystalline hafnia", "design": {"dopant": "Ta", "codopant": "Sn", "share": 25}, "added_cations_1e14_per_cm2": {"Sn": 1.81, "Ta": 5.44}, "method": "Learned potentials made this structure. NEP89 quenched the two films, and PET-MAD relaxed them, and then, with every mass set to 25 u, melted the middle of the stack at 5000 K, held it at 3200 K for 4.5 ps, cooled it to 1400 K in 9 ps and then to 100 K, and relaxed it. r²SCAN at 500 eV (PAW, Γ point, dipole correction) then relaxed it for up to 12 steps, towards 0.12 eV/Å. Atoms tagged 0 stayed where the potentials put them, and those tagged 2 moved as one body. The undoped stacks' and crystalline oxides' values were calculated beforehand in the DFT code, with the same PAW files. A threshold shift is the vacuum step of a blank, which is the same stack with a layer of HfO₂, less this stack's.", "check_against_measurements": "This method missed its check: for six elements, differences between mean shifts were 0.32 V off, where 0.25 was allowed and predicting no change gives 0.44. That supports a large change's direction, and not its size. The other quantities are unchecked. No measured shift was compared for Sn.", "limits": "There is no silicon channel, gate metal or fixed charge, and the layer was put at the interface by hand. The potentials have no explicit long-range electrostatics. PET-MAD's energies favour large dipoles more than r²SCAN's do, so it probably exaggerates differences between layers. The slab's free faces can set its gap. The melt's height is fixed by an assumed volume for each oxide, which the added thickness mostly repeats.", "note": "This is one small glass. Its step scatters from glass to glass by 0.6 to 1.2 V, depending on the layer, so only the mean of many is a prediction. A state's shares are as the DFT code divides it among the atoms, and another division would give other shares.", "zero_of_the_shifts": "The blank only adds HfO₂ to HfO₂, which should shift nothing, yet its vacuum step lies 0.26 ± 0.05 V from that of the stack with no layer, for an unknown cause. So the zero of these shifts is unsure by about that much, and those from the blank were mostly more negative than the measured ones. This layer's mean shift is negative from the blank and positive from the stack with no layer, so the calculation doesn't show which way it moves a threshold.", "threshold_shift_of_all_cells_V": {"mean": -0.155, "standard_error": 0.073, "cells": 118, "mean_from_the_stack_with_no_layer": 0.145}, "left_out_of_the_mean_because": "the gap was under 0.2 eV", "r2SCAN": {"vacuum_step_hafnia_less_silica_eV": -3.713, "slab_gap_eV": 0.03, "highest_filled_state_shares": {"Si": 0.05, "O": 0.95, "Hf": 0.0, "Ta": 0.0, "Sn": 0.0}, "lowest_empty_state_shares": {"Si": 0.0, "O": 0.36, "Hf": 0.11, "Ta": 0.52, "Sn": 0.0}, "threshold_shift_V": 1.861, "largest_force_left_eV_per_angstrom": 0.083, "dopants": {"Sn": {"effective_coordination_number": 4.34, "oxygen_bond_angstrom": 1.979, "share_of_its_oxygens_on_Si": 0.44, "share_of_its_oxygens_on_Hf": 0.22}, "Ta": {"effective_coordination_number": 4.76, "oxygen_bond_angstrom": 1.932, "share_of_its_oxygens_on_Si": 0.19, "share_of_its_oxygens_on_Hf": 0.59}}, "Si_O_Si_bridges": 43, "oxygens_on_one_Si": 10, "O_O_bonds": 0}, "structure_from_the_learned_potentials": {"cell_angstrom": [10.5, 10.5, 30.0], "elements": "Si Si Si O O O O O Si O O O O O O O O O Si O Si O O O Si O O O O O Si O Si O O Si Si O Si Si Si O O O Si O O O Si O O Si O Si Si O O O O O O O O Si O O O Si Si O Si Si Hf O O Hf Hf O Hf O O O O O O Hf O Hf O Hf Hf O O Hf Hf O O O O Hf O O Hf O O O O Hf Hf Hf O Hf O O O O O Hf O O O O O Hf O Hf Hf O Hf O O O Hf O Hf O O O O O Hf O O O O Ta O O O O Sn O Ta Ta O O O O O O O O Ta Ta Ta O Sn O O O O", "tags": "101000110010010110110100101010110101100011110110011011010001100101011000122122212221121222221212122211121121112211112121112121221111222221211121111111111111111111111111111", "positions_angstrom": [[6.181, 7.03, 11.192], [5.356, 6.507, 6.013], [5.339, 2.052, 9.268], [4.18, 5.397, 5.852], [1.628, 4.806, 5.781], [1.114, 8.47, 7.947], [5.198, 1.118, 10.564], [4.464, 7.042, 15.0], [8.049, 5.33, 6.225], [6.78, 2.412, 8.678], [1.99, 1.1, 14.854], [6.089, 2.103, 6.161], [2.906, 4.525, 8.076], [7.613, 7.981, 15.129], [0.042, 10.028, 6.149], [1.83, 6.363, 14.542], [5.527, 5.543, 11.192], [6.75, 5.894, 5.42], [3.192, 3.867, 9.483], [6.648, 1.054, 12.61], [1.043, 8.726, 6.355], [5.664, 7.911, 9.94], [2.514, 9.02, 5.796], [9.442, 9.755, 8.481], [0.857, 2.066, 9.456], [4.476, 9.098, 7.699], [3.87, 0.85, 12.866], [7.927, 3.803, 6.734], [9.443, 8.405, 17.366], [8.487, 1.21, 6.93], [3.332, 5.813, 14.632], [0.64, 1.178, 10.761], [0.017, 8.71, 9.105], [9.418, 4.669, 11.918], [3.513, 2.834, 6.14], [2.641, 0.129, 13.665], [9.192, 3.786, 10.576], [0.571, 7.324, 5.695], [4.574, 1.642, 6.513], [4.758, 7.742, 8.533], [5.152, 1.535, 12.126], [0.047, 3.403, 9.81], [8.371, 2.452, 11.059], [8.822, 1.907, 13.639], [0.358, 5.767, 6.134], [2.403, 2.456, 9.467], [0.558, 9.146, 10.558], [5.62, 6.753, 7.596], [9.351, 6.058, 8.66], [4.768, 3.524, 9.559], [8.62, 4.882, 9.543], [4.083, 9.208, 6.119], [4.964, 3.142, 12.268], [8.664, 6.033, 12.369], [9.804, 0.37, 7.353], [9.753, 7.341, 9.496], [4.896, 7.964, 5.394], [0.142, 5.61, 7.754], [4.504, 1.344, 8.117], [9.176, 0.025, 11.959], [3.026, 4.612, 10.922], [0.369, 1.413, 8.057], [4.37, 0.25, 5.695], [4.381, 4.607, 11.848], [9.456, 5.36, 5.398], [9.788, 6.767, 13.279], [3.315, 7.041, 8.7], [0.271, 10.359, 11.569], [8.223, 1.334, 12.256], [8.207, 6.273, 7.546], [3.06, 4.377, 6.453], [7.349, 2.369, 7.142], [6.334, 7.731, 19.346], [9.917, 5.282, 24.55], [6.42, 8.089, 24.605], [8.037, 10.385, 20.407], [1.17, 9.24, 24.174], [9.919, 0.032, 24.551], [8.167, 3.989, 24.179], [6.402, 6.856, 17.476], [1.169, 7.77, 22.784], [1.167, 5.246, 22.592], [2.917, 5.282, 24.545], [1.052, 6.399, 18.939], [6.218, 3.949, 20.512], [2.919, 1.406, 23.075], [6.112, 4.002, 17.746], [8.17, 9.239, 24.178], [6.415, 2.839, 24.606], [6.418, 1.403, 23.081], [1.168, 3.99, 24.173], [8.166, 2.518, 22.792], [8.153, 1.378, 18.951], [2.919, 6.656, 23.075], [8.261, 5.123, 20.514], [4.677, 10.495, 22.593], [4.66, 8.918, 18.996], [2.919, 8.092, 24.601], [4.674, 5.246, 22.594], [4.669, 3.99, 24.176], [3.247, 9.333, 14.381], [2.882, 6.371, 20.897], [1.186, 10.248, 20.466], [8.169, 7.769, 22.789], [9.43, 5.836, 16.301], [6.494, 6.388, 20.949], [8.168, 5.243, 22.595], [2.912, 7.728, 19.253], [7.776, 5.201, 17.14], [2.897, 2.511, 19.318], [4.671, 7.77, 22.787], [9.916, 1.404, 23.078], [2.921, 9.169, 20.744], [1.154, 3.616, 19.054], [9.679, 9.064, 20.3], [9.877, 3.828, 20.797], [8.168, 10.494, 22.596], [4.738, 5.472, 17.209], [6.418, 5.28, 24.552], [9.944, 1.102, 20.843], [3.946, 4.229, 18.822], [8.341, 6.538, 18.989], [1.167, 10.495, 22.591], [9.965, 2.445, 19.237], [9.922, 8.091, 24.602], [4.688, 10.359, 20.472], [4.672, 9.24, 24.176], [1.166, 2.519, 22.784], [1.103, 5.029, 20.509], [8.418, 0.352, 15.972], [6.458, 1.223, 20.915], [9.938, 6.394, 20.91], [6.42, 6.653, 23.079], [4.669, 2.52, 22.786], [9.918, 6.655, 23.077], [6.419, 0.03, 24.554], [2.92, 0.032, 24.544], [2.932, 2.371, 17.239], [2.916, 2.842, 24.599], [1.198, 8.835, 18.956], [6.474, 2.535, 19.083], [2.886, 1.146, 20.913], [9.919, 2.841, 24.603], [6.427, 9.183, 20.841], [3.384, 7.284, 17.29], [1.78, 1.111, 16.729], [2.682, 10.028, 17.072], [6.265, 5.349, 15.633], [0.02, 3.644, 14.813], [7.442, 9.356, 18.558], [0.033, 5.627, 14.711], [7.828, 6.877, 11.263], [4.528, 4.992, 20.552], [9.299, 2.311, 15.4], [4.747, 1.448, 19.066], [2.979, 3.862, 20.974], [5.862, 7.623, 12.701], [1.329, 10.246, 12.789], [8.07, 3.37, 16.111], [8.422, 3.918, 18.789], [3.948, 5.29, 13.253], [5.818, 9.518, 16.306], [7.704, 9.302, 16.6], [6.407, 6.803, 14.359], [10.061, 7.69, 18.975], [3.49, 4.781, 15.848], [3.972, 8.808, 16.124], [10.436, 1.837, 16.958], [4.687, 6.412, 19.249], [1.264, 1.077, 18.913], [7.51, 5.579, 13.448]]}, "structure_after_r2SCAN": {"cell_angstrom": [10.5, 10.5, 30.0], "elements": "Si Si Si O O O O O Si O O O O O O O O O Si O Si O O O Si O O O O O Si O Si O O Si Si O Si Si Si O O O Si O O O Si O O Si O Si Si O O O O O O O O Si O O O Si Si O Si Si Hf O O Hf Hf O Hf O O O O O O Hf O Hf O Hf Hf O O Hf Hf O O O O Hf O O Hf O O O O Hf Hf Hf O Hf O O O O O Hf O O O O O Hf O Hf Hf O Hf O O O Hf O Hf O O O O O Hf O O O O Ta O O O O Sn O Ta Ta O O O O O O O O Ta Ta Ta O Sn O O O O", "tags": "101000110010010110110100101010110101100011110110011011010001100101011000122122212221121222221212122211121121112211112121112121221111222221211121111111111111111111111111111", "positions_angstrom": [[6.213, 7.184, 11.174], [5.356, 6.507, 6.013], [5.323, 2.104, 9.256], [4.18, 5.397, 5.852], [1.628, 4.806, 5.781], [1.114, 8.47, 7.947], [5.202, 1.275, 10.633], [4.541, 7.446, 15.002], [8.049, 5.33, 6.225], [6.78, 2.412, 8.678], [1.979, 1.445, 14.866], [6.089, 2.103, 6.161], [2.906, 4.525, 8.076], [7.672, 8.491, 15.109], [0.042, 10.028, 6.149], [1.908, 6.755, 14.633], [5.56, 5.703, 11.284], [6.75, 5.894, 5.42], [3.201, 3.943, 9.506], [6.631, 1.248, 12.717], [1.043, 8.726, 6.355], [5.693, 8.006, 9.912], [2.514, 9.02, 5.796], [9.442, 9.755, 8.481], [0.831, 2.138, 9.437], [4.476, 9.098, 7.699], [3.842, 1.1, 12.908], [7.927, 3.803, 6.734], [9.491, 8.9, 17.439], [8.487, 1.21, 6.93], [3.414, 6.194, 14.654], [0.554, 1.25, 10.728], [0.017, 8.71, 9.105], [9.394, 4.815, 11.946], [3.513, 2.834, 6.14], [2.575, 0.428, 13.67], [9.178, 3.887, 10.616], [0.571, 7.324, 5.695], [4.574, 1.642, 6.513], [4.758, 7.742, 8.533], [5.156, 1.743, 12.174], [0.007, 3.471, 9.821], [8.343, 2.588, 11.145], [8.801, 2.194, 13.728], [0.358, 5.767, 6.134], [2.376, 2.542, 9.537], [0.458, 9.212, 10.603], [5.62, 6.753, 7.596], [9.351, 6.058, 8.66], [4.774, 3.584, 9.552], [8.573, 4.942, 9.574], [4.083, 9.208, 6.119], [4.99, 3.35, 12.354], [8.741, 6.241, 12.341], [9.804, 0.37, 7.353], [9.781, 7.331, 9.508], [4.896, 7.964, 5.394], [0.142, 5.61, 7.754], [4.504, 1.344, 8.117], [9.153, 0.196, 12.103], [3.061, 4.705, 10.953], [0.369, 1.413, 8.057], [4.37, 0.25, 5.695], [4.38, 4.796, 11.906], [9.456, 5.36, 5.398], [9.945, 7.01, 13.129], [3.315, 7.041, 8.7], [0.209, 10.466, 11.579], [8.21, 1.516, 12.369], [8.207, 6.273, 7.546], [3.06, 4.377, 6.453], [7.349, 2.369, 7.142], [6.399, 8.328, 19.409], [9.986, 5.931, 24.621], [6.49, 8.738, 24.676], [8.098, 10.986, 20.473], [1.24, 9.889, 24.245], [9.988, 0.681, 24.622], [8.237, 4.638, 24.25], [6.527, 7.472, 17.532], [1.238, 8.419, 22.855], [1.236, 5.894, 22.663], [2.987, 5.931, 24.616], [1.106, 6.986, 19.001], [6.316, 4.575, 20.589], [2.988, 2.055, 23.146], [6.205, 4.609, 17.86], [8.24, 9.888, 24.249], [6.485, 3.488, 24.677], [6.487, 2.052, 23.152], [1.238, 4.639, 24.244], [8.236, 3.167, 22.863], [8.227, 1.974, 19.043], [2.989, 7.305, 23.146], [8.325, 5.723, 20.587], [4.746, 11.144, 22.664], [4.731, 9.515, 19.091], [2.989, 8.741, 24.672], [4.743, 5.895, 22.665], [4.738, 4.638, 24.247], [3.143, 9.632, 14.432], [2.934, 7.006, 20.964], [1.253, 10.866, 20.533], [8.239, 8.418, 22.86], [9.525, 6.314, 16.268], [6.611, 7.034, 21.031], [8.237, 5.892, 22.666], [2.996, 8.343, 19.319], [7.891, 5.73, 17.179], [2.968, 3.117, 19.32], [4.741, 8.419, 22.858], [9.986, 2.052, 23.149], [2.998, 9.801, 20.817], [1.214, 4.21, 19.11], [9.734, 9.692, 20.367], [9.961, 4.445, 20.88], [8.237, 11.142, 22.667], [4.828, 6.04, 17.247], [6.487, 5.929, 24.624], [10.03, 1.731, 20.93], [3.984, 4.843, 18.852], [8.431, 7.087, 19.059], [1.236, 11.144, 22.662], [10.04, 3.047, 19.318], [9.991, 8.74, 24.672], [4.752, 10.978, 20.54], [4.742, 9.889, 24.247], [1.236, 3.168, 22.855], [1.186, 5.636, 20.568], [8.414, 0.803, 16.071], [6.527, 1.855, 20.996], [10.014, 7.029, 20.991], [6.489, 7.302, 23.15], [4.739, 3.169, 22.857], [9.987, 7.304, 23.148], [6.488, 0.679, 24.625], [2.989, 0.681, 24.615], [2.96, 2.876, 17.249], [2.986, 3.491, 24.67], [1.265, 9.422, 19.066], [6.557, 3.144, 19.167], [2.95, 1.786, 20.974], [9.988, 3.49, 24.674], [6.493, 9.809, 20.916], [3.47, 7.809, 17.363], [1.836, 1.579, 16.748], [2.773, 10.516, 17.14], [6.376, 5.863, 15.73], [0.056, 4.037, 14.82], [7.504, 9.939, 18.624], [0.113, 6.013, 14.679], [7.853, 7.023, 11.246], [4.592, 5.585, 20.621], [9.321, 2.739, 15.443], [4.824, 2.054, 19.135], [3.019, 4.478, 21.029], [5.93, 7.877, 12.665], [1.286, 10.476, 12.81], [8.151, 3.842, 16.214], [8.513, 4.493, 18.872], [3.924, 5.543, 13.291], [5.828, 9.993, 16.35], [7.71, 9.746, 16.651], [6.517, 7.236, 14.357], [10.122, 8.273, 19.069], [3.614, 5.242, 15.934], [3.999, 9.265, 16.122], [10.485, 2.26, 16.974], [4.78, 7.004, 19.323], [1.333, 1.654, 18.968], [7.665, 5.976, 13.572]]}, "run_times": ["melt and quench of 2 cells with the learned potential PET-MAD, 64 runs (171 atoms): 2,475 to 5,397 s each on 4 vCPUs (AMD EPYC, Intel Xeon).", "r²SCAN relaxation, 128 runs (171 atoms): 139 to 2,448 s each on 16 vCPUs (AMD EPYC, Intel Xeon).", "HSE06 single point, 4 runs (171 atoms): 484 to 1,053 s each on 16 vCPUs (AMD EPYC, Intel Xeon)."]}